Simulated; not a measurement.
{"formula": "AlTaO4", "space_group": "C2/m", "property": "point defect", "of": {"defect": "W on Ta's site"}, "method": {"name": "r²SCAN supercell at one k-point, searched from several starting structures in PBEsol, relaxed in VASP, given its energies by single points in our DFT code, corrected for its size, and set against HSE06's band edges", "program": "VASP 6.6.1 for the supercells' structures, with our DFT code for their energies, our DFT code for the band edges and the permittivity, our DFT code for the search for higher spins, and pydefect 0.10.1 for the correction", "known_error": "Twenty donors' levels were 0.15 eV from measured ones on average, but the seven deeper than 0.1 eV were 0.4 off and the worst 1.4; formation energies were 0.5 eV off for Schottky and Frenkel pairs, nearly all in halides, and a like calculation of neutral oxygen vacancies was 0.8 eV off. All those tests but the oxygen vacancies' had VASP's energies for the supercells, and not our DFT code's. For those energies the cells weren't relaxed again in our DFT code, which would usually change the energies only slightly. A capture's relaxation and emission peak are more sensitive to that."}, "notes": ["Charges from +1 to −1 were calculated, in a supercell of 96 atoms whose images lie 9.9 Å apart. There, at one mean-value k-point, away from Γ, VASP relaxed eight defect structures with PBEsol, and then, with r²SCAN, the best at each charge that the defect held. A relaxation stops, often at its first step in the second functional, once it is predicted to gain under 4 meV more in the first or 8 meV in the second, and that gain is counted. One that runs out of steps may have up to 50 meV left. The size correction (after Kumagai and Oba) uses a static permittivity of 9.0 to 13.3 by axis.", "Where W has a partly filled d or f shell, its levels are less sure, since r²SCAN misplaces such a shell.", "The remaining notes are on the crystal's structure and ground state.", "A real form can lie above another if it is made at high pressure or temperature. DFT can also misrank two forms, as r²SCAN puts rutile above anatase, and hcp Co above bcc.", "In a wide-gap oxide of Ti, V, Nb, Ta, Mo or W, the gap in r²SCAN is typically 0 to 15% below the measured edge of absorption, by our tests."], "structure": {"cell": {"a": 12.131, "b": 3.779, "c": 6.457, "beta": 107.69}, "sites": [["Al", "4i", 0.2009, 0, 0.3208], ["Ta", "4i", 0.1057, 0, 0.7334], ["O", "4i", 0.0576, 0, 0.3646], ["O", "4i", 0.1413, 0, 0.026], ["O", "4i", 0.2623, 0, 0.642], ["O", "4i", 0.3585, 0, 0.2974]], "relaxed_in": "r²SCAN", "starting_structure": "a measured one from the Crystallography Open Database"}, "values": {"host_band_gap_eV": 5.74, "stable_charges": [1, 0, -1], "transition_levels": [{"charges": "+1/0", "above_valence_band_eV": 4.09, "below_conduction_band_eV": 1.65}, {"charges": "0/-1", "above_valence_band_eV": 5.16, "below_conduction_band_eV": 0.58}], "formation_energy_with_fermi_level_at_valence_band_top_eV": {"+1": -3.25, "0": 0.84, "-1": 6.0}, "formation_energy_with_fermi_level_in_mid_gap_eV": -0.38, "growth_for_these_energies": {"favours_the_defect": "most", "chemical_potentials_from_elements_at_0_K_eV": {"W": 0.0, "Ta": -2.97}, "in_equilibrium_with": ["solid AlWO₄ from the Materials Project"]}, "unpaired_electrons": {"+1": 0, "0": 1, "-1": 2}, "capture_of_a_carrier": {"charge_before": 0, "captures": "hole", "zero_phonon_line_eV": 4.09, "relaxation_energy_eV": null, "mean_phonon_energy_meV": null, "huang_rhys_factor": null, "classical_barrier_to_nonradiative_capture_eV": null, "emission_peak_if_radiative_eV": null, "emission_width_at_300_K_eV": null}}, "ground_state": {"method": "r²SCAN", "program": "our DFT code", "energy_above_hull_meV_per_atom": 7, "magnetic_order": "none"}, "notes_on_the_results": {"notes": ["Aligned by the mean electrostatic potential, HSE06's valence-band top lies 0.76 eV below r²SCAN's, and its conduction-band bottom 0.33 eV above r²SCAN's, whose gap is 4.65 eV with the supercell's settings. These values leave out spin–orbit coupling, which hardly changes the ground state's gap. Unless it is said below, a deep level stays put while those edges move, so its depth changes by that edge's shift.", "The formation energies and levels are from single points in our DFT code with r²SCAN, at the same k-point, on the structures that VASP relaxed: the perfect cell's and the defect's at charges of +1, 0 and −1. The elements' energies are our DFT code's too, as the chemical potentials are. The structures, the spins, the orbitals that decide which states count and the relaxation that follows a capture are VASP's. So are r²SCAN's own gap and band edges above, and the energy by which the perfect crystal traps a carrier, which therefore compares only roughly with the energies here.", "At a charge of +1, it has 5 O at 1.76 to 2.10 Å, where Ta had 5 O at 1.81 to 2.15 Å. At a charge of 0, with one unpaired electron and 79% of the atoms' spin on one W, it has 5 O at 1.76 to 2.06 Å, where Ta had 5 O at 1.81 to 2.15 Å. At a charge of −1, with two unpaired electrons and 78% of the atoms' spin on one W, it has 5 O at 1.83 to 2.08 Å, where Ta had 5 O at 1.81 to 2.15 Å.", "Where a closed shell's last filled and first empty orbitals lay close in energy and were at least partly localised, our DFT code relaxed it in r²SCAN both without spin and as a triplet. For the charge of −1, where they lay 0.34 eV apart, the triplet was then relaxed in VASP too, and there it lies 0.32 eV lower than the closed shell, and so takes its place. No state with opposed spins and no net moment was sought.", "At a charge of 0 the defect can capture a hole from the valence-band top, which frees 4.09 eV. The energy that the atoms then give to phonons is too sensitive to the small forces that were left on the initial structure, so it isn't given, and nor is what follows from it. Any error in HSE06's gap passes into these energies. The hole is taken from its band's edge, though by this method it first traps itself in this crystal, by 0.71 eV, which would lower the zero-phonon line by as much.", "O₂ is taken as no richer than at 1000 K and 1 bar, and all else is at 0 K. With the Fermi level less than 3.25 eV above the valence-band top its energy is below zero, so it would form until it had pushed the Fermi level back.", "Each charge's spin was chosen in PBEsol, unless a triplet was run as above, and at a k-point that splits degenerate levels, so a higher one may be the true one. Only the nearest neighbours are listed, so longer bonds may be left out. In such a compound of Ta, HSE06's gap may be too wide as well as too narrow, and the levels' depths err with it. The edges' error also passes into the formation energies of charged states, and of those with a shallow or localised carrier.", "The remaining notes are on the crystal's structure and ground state.", "The crystal lies 7 meV per atom above another structure of this formula, a measured one (COD 9004254) in space group Pbcn."]}, "run_times": {"this_property": ["Our DFT code, r²SCAN single point, 5 runs: from 5 s (12 atoms, 72 k-points) to 97 s (96 atoms, 1 k-point, spin-polarised) on 4 vCPUs (Intel Xeon), summing to 3.3 min.", "Our DFT code, HSE06 single point with band energies (12 atoms, 36 k-points, bands at 7 k-points): 35 s on 16 vCPUs (AMD EPYC).", "Our DFT code, r²SCAN single point with band energies (12 atoms, 128 k-points, bands at 4 k-points): 8 s on 4 vCPUs (AMD EPYC).", "Our DFT code, r²SCAN DFPT Γ-point phonons, permittivity and Born charges with their ground state (12 atoms, 72 k-points, further k-points of its own for the field's response): 15 s on 16 vCPUs (AMD EPYC).", "pydefect, finite-size charge corrections, 12 runs: 2 to 3 s each on 4 vCPUs (AMD EPYC), summing to 34 s.", "Our DFT code, r²SCAN relaxation of a supercell's atoms, to compare its spins, 2 runs (96 atoms, 1 k-point): 2.7 min (2 steps) and 6.5 min (spin-polarised, 4 steps) on 4 vCPUs (Intel Xeon).", "Its runs, timed or not, include those on the perfect crystal, and any on an element, but not those behind its hull of competing phases."]}}